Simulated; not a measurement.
{"material": "SnS on ZrNI", "family": "stacked monolayers of unlike semiconductors", "design": {"first": "ZrNI", "second": "SnS"}, "what": "The band offsets of one monolayer on another. The barrier for an electron is the second sheet's conduction edge less the first's, and for a hole the first's valence edge less the second's. Where a sheet's two faces are of different elements, the one named last faces the other sheet. A polar sheet's free structure may be given either way up. No sheet's stability was tested. Structures are Cartesian, in Å.", "method": "Each free sheet is relaxed in r²SCAN+rVV10 within its structure type, after a rough relaxation in PBEsol. Its band edges against the vacuum are HSE06's, with r²SCAN's shift by spin–orbit coupling. A slightly strained common cell, relaxed in r²SCAN+rVV10, adds the dipole that joining makes. It stands for a twisted or incommensurate stack, on which the spacing and binding depend. The sheets' mixing of states and screening of each other are left out, as are excitons, and an alloy is one ordered cell. All is in VASP, without spin polarisation.", "check_against_measurements": {"summary": "No barrier for electrons was scored against a measurement in this family. Five between dichalcogenides of Mo, W or Pt were missed by 0.07 eV on average (Baranowski 2017, Li 2021, Catanzaro 2023, Zhao 2024, Zhang 2025). The one that was found for another sheet, from MoS₂ into BN, is converted from two measurements for holes that disagree (Xing 2020, Huberich 2026), and the calculation is 1.3 eV under their mean. The barrier for holes failed its check, mostly through doubtful measurements that it missed by up to 2.8 eV, as from WSe₂ into SnS₂ (Zribi 2019). It was 0.4 to 0.5 eV too small into BN from three dichalcogenides (Ulstrup 2019, Sushko 2020, Magorrian 2022), and 0.4 too large from MoSe₂ into PbI₂ (Xiao 2020). From WS₂ into GaS it is 0.97 eV, against 0.58 for stoichiometric GaS and 0.92 for a sulphur-poor film (Lu 2021). The least change below is a guess from those misses. No binding energy was checked.", "properties": {"barrier for electrons": {"bar": "unchecked", "least_change_taken_as_resolved": "0.6 eV"}}, "failed": {"barrier for holes": "an error in a change of 1.12 eV, against a bar of 0.35 and 1.07 for predicting no change, mostly through three doubtful measurements among nine"}}, "caution": "Some of these results are doubtful; see the notes after them.", "first": {"name": "ZrNI", "formula": "ZrNI", "structure_type": "like β-ZrNCl", "edges_against_the_facing_vacuum_eV": {"r2SCAN": {"valence": -5.432, "conduction": -4.397}, "HSE06": {"valence": -5.728, "conduction": -4.191}, "HSE06_with_spin_orbit_shift": {"valence": -5.343, "conduction": -4.175}}, "edges_in_this_cell's_zone": ["Γ", "K"], "gap_eV": 1.168, "least_direct_gap_eV": 2.398, "vacuum_rise_from_far_to_facing_side_eV": -0.0, "before_relaxing": {"symbols": ["I", "Zr", "N", "N", "Zr", "I"], "cell": [[3.62, 0.0, 0.0], [-1.81, 3.135012, 0.0], [0.0, 0.0, 21.206068]], "positions": [[1.81, 1.045004, 7.0], [0.0, 0.0, 9.303034], [-0.0, 2.090008, 9.753034], [0.0, 0.0, 11.453034], [-0.0, 2.090008, 11.903034], [1.81, 1.045004, 14.206068]]}, "relaxed": {"symbols": ["I", "Zr", "N", "N", "Zr", "I"], "cell": [[3.727446, 0.0, 0.0], [-1.863723, 3.228063, 0.0], [0.0, 0.0, 20.955264]], "positions": [[1.863723, 1.076021, 7.0], [0.0, -0.0, 9.203664], [0.0, 2.152042, 9.609057], [0.0, -0.0, 11.346207], [0.0, 2.152042, 11.7516], [1.863723, 1.076021, 13.955264]]}}, "second": {"name": "SnS", "formula": "SnS", "structure_type": "puckered, like black phosphorus", "edges_against_the_facing_vacuum_eV": {"r2SCAN": {"valence": -4.925, "conduction": -3.03}, "HSE06": {"valence": -5.128, "conduction": -2.912}, "HSE06_with_spin_orbit_shift": {"valence": -5.123, "conduction": -2.997}}, "edges_in_this_cell's_zone": ["0.56 Å⁻¹ from Γ", "0.66 Å⁻¹ from Γ"], "gap_eV": 2.126, "least_direct_gap_eV": 2.324, "vacuum_rise_from_far_to_facing_side_eV": -0.0, "before_relaxing": {"symbols": ["Sn", "S", "Sn", "S"], "cell": [[4.026, 0.0, 0.0], [0.0, 4.4408, 0.0], [0.0, 0.0, 16.5864]], "positions": [[0.0, 0.177632, 9.5864], [2.013, 2.042768, 9.5864], [2.013, 2.398032, 7.0], [0.0, -0.177632, 7.0]]}, "relaxed": {"symbols": ["Sn", "S", "Sn", "S"], "cell": [[3.966142, 0.0, 0.0], [0.0, 4.347258, 0.0], [0.0, 0.0, 16.953471]], "positions": [[0.0, 0.215361, 9.953471], [1.983071, 1.958268, 9.53263], [1.983071, 2.38899, 7.0], [0.0, 4.131897, 7.420841]]}}, "alignment": "type II, with electrons in ZrNI and holes in SnS, 0.83 eV apart", "barriers_from_first_into_second_eV": {"electron": 1.299, "hole": -0.341}, "stack": {"principal_strains": [[-0.0054, -0.017], [0.0179, 0.0054]], "spacing_A": 3.589, "rigid_binding_meV_per_A2": 16.28, "rise_of_second_sheet_by_the_dipole_eV": 0.122, "before_relaxing": {"symbols": ["I", "Zr", "N", "N", "Zr", "I", "I", "Zr", "N", "N", "Zr", "I", "I", "Zr", "N", "N", "Zr", "I", "I", "Zr", "N", "N", "Zr", "I", "I", "Zr", "N", "N", "Zr", "I", "I", "Zr", "N", "N", "Zr", "I", "I", "Zr", "N", "N", "Zr", "I", "I", "Zr", "N", "N", "Zr", "I", "I", "Zr", "N", "N", "Zr", "I", "I", "Zr", "N", "N", "Zr", "I", "I", "Zr", "N", "N", "Zr", "I", "I", "Zr", "N", "N", "Zr", "I", "Sn", "S", "Sn", "S", "Sn", "S", "Sn", "S", "Sn", "S", "Sn", "S", "Sn", "S", "Sn", "S", "Sn", "S", "Sn", "S", "Sn", "S", "Sn", "S", "Sn", "S", "Sn", "S", "Sn", "S", "Sn", "S"], "cell": [[9.710352, 0.0, 0.0], [2.89338, 14.53832, 0.0], [0.0, 0.0, 27.922735]], "positions": [[7.725418, 11.711425, 7.0], [9.125832, 13.326794, 9.203664], [9.802902, 11.307583, 9.609057], [9.125832, 13.326794, 11.346207], [9.802902, 11.307583, 11.7516], [7.725418, 11.711425, 13.955264], [4.247519, 10.499898, 7.0], [5.647934, 12.115267, 9.203664], [6.325003, 10.096056, 9.609057], [5.647934, 12.115267, 11.346207], [6.325003, 10.096056, 11.7516], [4.247519, 10.499898, 13.955264], [7.002073, 8.076845, 7.0], [8.402488, 9.692214, 9.203664], [9.079557, 7.673002, 9.609057], [8.402488, 9.692214, 11.346207], [9.079557, 7.673002, 11.7516], [7.002073, 8.076845, 13.955264], [10.479972, 9.288371, 7.0], [2.170035, 10.90374, 9.203664], [2.847104, 8.884529, 9.609057], [2.170035, 10.90374, 11.346207], [2.847104, 8.884529, 11.7516], [10.479972, 9.288371, 13.955264], [3.524174, 6.865318, 7.0], [4.924589, 8.480687, 9.203664], [5.601658, 6.461476, 9.609057], [4.924589, 8.480687, 11.346207], [5.601658, 6.461476, 11.7516], [3.524174, 6.865318, 13.955264], [6.278728, 4.442265, 7.0], [7.679143, 6.057634, 9.203664], [8.356212, 4.038422, 9.609057], [7.679143, 6.057634, 11.346207], [8.356212, 4.038422, 11.7516], [6.278728, 4.442265, 13.955264], [9.756627, 5.653791, 7.0], [1.44669, 7.26916, 9.203664], [2.123759, 5.249949, 9.609057], [1.44669, 7.26916, 11.346207], [2.123759, 5.249949, 11.7516], [9.756627, 5.653791, 13.955264], [2.800829, 3.230738, 7.0], [4.201244, 4.846107, 9.203664], [4.878314, 2.826896, 9.609057], [4.201244, 4.846107, 11.346207], [4.878314, 2.826896, 11.7516], [2.800829, 3.230738, 13.955264], [5.555383, 0.807684, 7.0], [6.955798, 2.423053, 9.203664], [7.632868, 0.403842, 9.609057], [6.955798, 2.423053, 11.346207], [7.632868, 0.403842, 11.7516], [5.555383, 0.807684, 13.955264], [9.033282, 2.019211, 7.0], [0.723345, 3.63458, 9.203664], [1.400415, 1.615369, 9.609057], [0.723345, 3.63458, 11.346207], [1.400415, 1.615369, 11.7516], [9.033282, 2.019211, 13.955264], [4.970864, 14.134478, 7.0], [3.477899, 1.211527, 9.203664], [7.048348, 13.730636, 9.609057], [3.477899, 1.211527, 11.346207], [7.048348, 13.730636, 11.7516], [4.970864, 14.134478, 13.955264], [11.203317, 12.922952, 7.0], [0.0, 0.0, 9.203664], [3.570449, 12.519109, 9.609057], [0.0, 0.0, 11.346207], [3.570449, 12.519109, 11.7516], [11.203317, 12.922952, 13.955264], [5.105932, 11.163768, 17.969264], [7.562962, 10.075068, 18.390105], [7.959581, 10.255123, 20.922735], [8.712368, 12.801003, 20.501894], [9.108986, 12.981058, 17.969264], [11.566016, 11.892358, 18.390105], [11.962635, 12.072413, 20.922735], [12.715422, 14.618293, 20.501894], [2.807121, 5.711898, 17.969264], [5.264151, 4.623198, 18.390105], [5.660769, 4.803253, 20.922735], [6.413556, 7.349133, 20.501894], [6.810175, 7.529188, 17.969264], [9.267205, 6.440488, 18.390105], [9.663824, 6.620543, 20.922735], [10.416611, 9.166423, 20.501894], [10.813229, 9.346478, 17.969264], [3.559908, 8.257778, 18.390105], [3.956526, 8.437833, 20.922735], [4.709313, 10.983713, 20.501894], [0.508309, 0.260028, 17.969264], [5.858719, 13.709648, 18.390105], [6.255338, 13.889703, 20.922735], [4.114745, 1.897262, 20.501894], [4.511364, 2.077318, 17.969264], [6.968394, 0.988617, 18.390105], [7.365012, 1.168673, 20.922735], [8.117799, 3.714552, 20.501894], [8.514418, 3.894608, 17.969264], [1.261096, 2.805907, 18.390105], [1.657715, 2.985963, 20.922735], [2.410502, 5.531843, 20.501894]]}, "relaxed": {"symbols": ["I", "Zr", "N", "N", "Zr", "I", "I", "Zr", "N", "N", "Zr", "I", "I", "Zr", "N", "N", "Zr", "I", "I", "Zr", "N", "N", "Zr", "I", "I", "Zr", "N", "N", "Zr", "I", "I", "Zr", "N", "N", "Zr", "I", "I", "Zr", "N", "N", "Zr", "I", "I", "Zr", "N", "N", "Zr", "I", "I", "Zr", "N", "N", "Zr", "I", "I", "Zr", "N", "N", "Zr", "I", "I", "Zr", "N", "N", "Zr", "I", "I", "Zr", "N", "N", "Zr", "I", "Sn", "S", "Sn", "S", "Sn", "S", "Sn", "S", "Sn", "S", "Sn", "S", "Sn", "S", "Sn", "S", "Sn", "S", "Sn", "S", "Sn", "S", "Sn", "S", "Sn", "S", "Sn", "S", "Sn", "S", "Sn", "S"], "cell": [[9.710352, 0.0, 0.0], [2.89338, 14.53832, 0.0], [0.0, 0.0, 27.50539]], "positions": [[7.723671, 11.712649, 7.002039], [9.125621, 13.326862, 9.219807], [9.795906, 11.306724, 9.630457], [9.133433, 13.325316, 11.385741], [9.802953, 11.306186, 11.792106], [7.717255, 11.703185, 14.022142], [4.246143, 10.500446, 7.001063], [5.645826, 12.119764, 9.218736], [6.316704, 10.098103, 9.629252], [5.652894, 12.121689, 11.382449], [6.32473, 10.09763, 11.787798], [4.234589, 10.489778, 13.995319], [7.000501, 8.074836, 7.002004], [8.40239, 9.691503, 9.214662], [9.074544, 7.667828, 9.63044], [8.409254, 9.69247, 11.373411], [9.082281, 7.67079, 11.788412], [7.009116, 8.08815, 13.989416], [10.478913, 9.287497, 7.0], [11.879795, 10.906205, 9.216451], [2.838352, 8.883765, 9.630072], [2.175467, 10.909909, 11.377562], [2.846727, 8.88565, 11.788687], [10.47555, 9.288963, 13.980584], [3.523012, 6.862902, 7.003125], [4.923554, 8.480396, 9.216721], [5.597316, 6.45771, 9.633905], [4.931833, 8.480365, 11.376812], [5.604874, 6.460849, 11.794825], [3.533734, 6.875908, 14.017638], [6.276944, 4.439782, 7.004904], [7.680319, 6.052171, 9.218976], [8.350195, 4.032544, 9.638679], [7.689208, 6.052985, 11.384251], [8.357819, 4.035854, 11.804413], [6.279844, 4.446088, 14.035304], [9.755509, 5.650868, 7.00272], [1.447332, 7.264822, 9.218167], [2.117046, 5.244323, 9.637734], [1.456161, 7.264659, 11.381594], [2.124347, 5.248215, 11.803305], [9.761354, 5.658878, 14.036757], [2.799561, 3.229164, 7.005415], [4.199969, 4.844763, 9.223644], [4.872449, 2.826561, 9.640749], [4.207952, 4.848361, 11.388552], [4.879352, 2.828055, 11.806238], [2.800554, 3.233631, 14.032359], [5.553652, 0.808212, 7.005817], [6.955318, 2.421247, 9.224934], [7.626956, 0.401264, 9.638048], [6.963488, 2.42149, 11.390695], [7.634701, 0.400734, 11.802087], [5.562022, 0.801005, 14.02188], [9.031778, 2.018748, 7.004891], [10.433141, 3.632381, 9.223604], [1.393746, 1.614377, 9.640606], [0.729227, 3.635123, 11.39033], [1.400134, 1.615078, 11.805414], [9.034151, 2.016458, 14.027705], [4.969585, 14.135913, 7.004434], [3.47729, 1.213449, 9.225538], [7.042779, 13.733226, 9.636989], [3.484444, 1.215692, 11.390928], [7.050289, 13.730478, 11.800852], [4.980711, 14.130857, 14.027149], [11.202111, 12.924526, 7.00195], [9.710173, 0.00189, 9.222102], [3.563087, 12.521215, 9.634451], [0.006997, 0.002073, 11.388664], [3.569626, 12.520197, 11.797642], [11.206838, 12.920883, 14.03414], [5.131984, 11.171482, 17.616711], [7.557063, 10.073155, 17.948044], [7.973609, 10.253957, 20.48952], [8.695831, 12.807674, 20.120703], [9.127717, 12.979531, 17.58734], [11.557955, 11.897813, 17.963072], [11.976526, 12.072155, 20.496848], [0.096674, 0.086134, 20.124445], [2.810863, 5.69821, 17.597995], [5.245281, 4.632662, 17.964768], [5.673211, 4.793187, 20.500771], [6.397329, 7.356151, 20.171673], [6.801426, 7.503637, 17.639385], [9.253293, 6.453495, 17.969185], [9.676562, 6.610097, 20.50539], [10.41033, 9.170794, 20.180089], [10.823956, 9.331447, 17.652799], [3.557038, 8.261853, 17.955184], [3.964846, 8.432612, 20.496224], [4.691765, 10.990309, 20.143075], [0.513095, 0.251168, 17.589863], [5.854131, 13.729372, 17.964967], [6.272345, 13.889364, 20.498478], [4.100144, 1.904753, 20.126214], [4.521388, 2.072512, 17.592869], [6.961332, 1.000853, 17.952042], [7.380165, 1.168484, 20.488766], [8.099998, 3.721162, 20.115665], [8.526033, 3.897348, 17.581976], [1.243542, 2.811965, 17.945813], [1.672348, 2.982452, 20.487047], [2.393695, 5.537973, 20.13336]]}}, "notes_on_the_results": {"warnings": ["One barrier is too near zero for this method to settle the type of alignment."]}, "run_times": ["r²SCAN+rVV10 relaxation of a free sheet in VASP, on 9×9 k-points (6 atoms): 434 s on 16 vCPUs (AMD EPYC).", "r²SCAN and HSE06 bands of a free sheet in VASP, on 12×12 k-points, 2 runs (4 to 6 atoms): 520 to 526 s each on 16 vCPUs (AMD EPYC).", "r²SCAN bands of a free sheet with spin–orbit coupling in VASP, on 24×24 k-points (6 atoms): 272 s on 16 vCPUs (Intel Xeon).", "r²SCAN+rVV10 relaxation of a free sheet in VASP, on 8×8 k-points (4 atoms): 1,563 s on 16 vCPUs (AMD EPYC).", "r²SCAN bands of a free sheet with spin–orbit coupling in VASP, on 36×36 k-points (4 atoms): 2,094 s on 16 vCPUs (AMD EPYC).", "r²SCAN+rVV10 search for the stack's spacing in VASP, on 3×2 k-points (104 atoms): 4,356 s on 60 vCPUs (AMD EPYC).", "r²SCAN+rVV10 relaxation of the stack in VASP, on 3×2 k-points, 2 runs (104 atoms): 2,036 to 3,896 s each on 60 vCPUs (AMD EPYC).", "r²SCAN+rVV10 energy and dipole of the stack in VASP, on 3×2 k-points (104 atoms): 2,209 s on 60 vCPUs (AMD EPYC).", "r²SCAN+rVV10 energy and dipole of the stack's lower sheet in VASP, on 3×2 k-points (72 atoms): 1,447 s on 60 vCPUs (AMD EPYC).", "r²SCAN+rVV10 energy and dipole of the stack's upper sheet in VASP, on 3×2 k-points (32 atoms): 1,879 s on 60 vCPUs (AMD EPYC)."]}